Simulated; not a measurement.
{"formula": "La3SnC", "space_group": "Pm-3m", "property": "orbital make-up of the electronic states", "method": {"name": "r²SCAN, with Löwdin's projections of the states", "program": "our DFT code", "known_error": "In our tests on 61 crystals, our DFT code and VASP agreed within 0.05 eV on a centre and 1 point on a share nine times in ten, but another choice of orbitals often changes a share by 10 to 60% of itself, and typically moves a centre by 0.1 eV, or by 0.3 for an early metal's d and 0.7 for a metal's p."}, "notes": ["Our DFT code projects the states on free atoms' orbitals, made orthogonal by Löwdin's method, and our own script averages over energy, so counts and shares are approximate.", "A shell's centre is the mean energy of the middle 80% of its filled states, over all its element's atoms, and its marks are the means around their 10% and 90% points. Its count includes its share of the bonds, so a formally empty shell has one too.", "Energies are from the Fermi level, and states are counted down to −12 eV, or −17 for La 5d, Sn 5s, Sn 5p and C 2p. A shell may have gaps between its marks, so its centre is a mean and needn't be a level. Weight in a distant band can pull a mark far out, and the centre too.", "Densities of states are of both spins, and are converged to about 5%, except beside narrow peaks and in dips. Those at the Fermi level are averaged over about 0.1 eV, so beside a steep edge they take in its tail.", "The rest of the states lies in shells that aren't named, such as most elements' outer s, or in no orbital, as between the atoms. Most metals' empty p shells aren't projected on, so their neighbours' counts and shares take in part of that weight.", "The d shell of La is wide enough to take in part of the neighbours' states, so its weight in the filled states and at the Fermi level can be too high.", "The f shell of La is empty in the free atom, so its count is mixed in from other states, and its weight in the filled states and at the Fermi level depends much on the projection.", "These states are calculated without spin–orbit coupling, which would split Sn 5p."], "structure": {"cell": {"a": 5.223}, "sites": [["La", "3c", 0, 0.5, 0.5], ["Sn", "1a", 0, 0, 0], ["C", "1b", 0.5, 0.5, 0.5]], "relaxed_in": "r²SCAN", "starting_structure": "a calculated one from the Materials Project"}, "values": {"filled_shells": {"La 5d": {"electrons_per_atom": 2.0, "centre_eV": null, "lower_mark_eV": null, "upper_mark_eV": -0.4}, "La 4f": {"electrons_per_atom": 0.2, "centre_eV": -1.46, "lower_mark_eV": -4.5, "upper_mark_eV": -0.3}, "Sn 5s": {"electrons_per_atom": 1.4, "centre_eV": -7.05, "lower_mark_eV": -7.3, "upper_mark_eV": -6.9}, "Sn 5p": {"electrons_per_atom": 3.1, "centre_eV": -1.76, "lower_mark_eV": -2.6, "upper_mark_eV": -1.2}, "C 2p": {"electrons_per_atom": 3.1, "centre_eV": -1.87, "lower_mark_eV": -3.0, "upper_mark_eV": -0.8}}, "states_at_the_fermi_level_per_eV_per_atom": 0.48, "mean_states_per_eV_per_atom_in_ranges_from_the_fermi_level": {"−1.5 to 0 eV": 0.68, "−0.3 to 0 eV": 0.42, "0 to 0.3 eV": 0.57, "0 to 1.5 eV": 1.01}, "shares_at_the_fermi_level_percent": {"La 5d": 77, "La 4f": 9, "C 2p": 6, "Sn 5p": 4, "the rest": 4}, "states_at_the_fermi_level_per_eV_per_atom_of_its_element": {"La 5d": 0.62, "La 4f": 0.074, "Sn 5s": 0.005, "Sn 5p": 0.091, "C 2p": 0.14}}, "ground_state": {"method": "r²SCAN", "program": "our DFT code", "energy_above_hull_meV_per_atom": 0, "magnetic_order": "none"}, "notes_on_the_results": {"notes": ["Part of La 5d lies far down, among the s bands, which pull its lower mark down to −6.6 eV, and can pull its centre too, which comes out at −2.01 eV, so neither is given as a value.", "Within 1.5 eV of the Fermi level the density of states, per eV and atom and averaged over about 0.1 eV, is highest (1.69) at +1.15 eV. Within 1.5 eV of the Fermi level it is lowest (0.17) at −0.55 eV."]}, "run_times": {"this_property": ["Our DFT code, r²SCAN single point with density of states (5 atoms, 7×7×7 k-mesh, 13×13×13 k-mesh for the density of states): 24 s on 4 vCPUs (AMD EPYC)."]}}